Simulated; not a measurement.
{"material": "Sr₀.₅Pb₀.₅SnO₃/SrZr₀.₅Ti₀.₅O₃ on SrZr₀.₅Ti₀.₅O₃(001)", "family": "junctions of perovskite oxides", "design": {"substrate": "SrZr0.5Ti0.5O3", "face": "001", "first": "Sr0.5Pb0.5SnO3", "second": "SrZr0.5Ti0.5O3"}, "junction": "Sr₀.₅Pb₀.₅SnO₃/SrZr₀.₅Ti₀.₅O₃ on SrZr₀.₅Ti₀.₅O₃(001)", "structure": "perovskite", "substrate": "SrZr₀.₅Ti₀.₅O₃", "face": "(001)", "method": {"program": "dft", "version": "0.2.0 for most permittivities and relaxations of superlattices", "settings": "PAW at 520 eV. Each layer is relaxed in r²SCAN as a strained bulk crystal. Its band edges are those of a dielectric-dependent hybrid, which is PBE0 with its share of exact exchange set once to the inverse of the layer's electronic permittivity in r²SCAN. r²SCAN adds the shifts from a finer k-mesh and from spin–orbit coupling. The potentials at the atoms of an r²SCAN superlattice line up the two layers, whose middles are held while the interfaces relax, and the barriers are the mean of its two interfaces'."}, "check_against_measurements": {"summary": "The barrier for holes was compared with five measured junctions (Schafranek et al., 2011; Treske et al., 2015; Baniecki et al., 2017; Kim et al., 2019; Hoffmann et al., 2026), which are too few for a verdict. Two of the five are photoemission values that their authors think 0.3 and 0.4 eV too small, and two more junctions were left out since laboratories disagree. Its mean error was 0.58 eV in a value, more than the measured values' mean size of 0.34 eV, and 0.43 eV in a change between two junctions, which beats predicting no change (0.73 eV) only through one of the five. Two barriers calculated as 1.1 eV were measured as 0.16 and 0.30 eV, and one calculated as −0.54 eV as 0.15 eV. HSE06, which hadn't been chosen beforehand, did better on the same five, with 0.37 eV in a value and 0.16 eV in a change. The barrier for electrons did worse than predicting no change, with a mean error of 1.2 eV on six junctions, whose values were derived from valence offsets and gaps, or from tunnelling fits that their authors call underestimates (Kim et al., 2017 and 2019; Cho et al., 2021). Alloys and the gaps are unchecked.", "properties": {"barrier for holes": {"bar": "missed, with too few cases, an error in a change of 0.43 eV, against a bar of 0.35 and 0.73 for predicting no change, and an error in a value of 0.58 eV, against a bar of 0.17", "least_change_taken_as_resolved": "0.75 eV"}}, "failed": {"barrier for electrons": "an error in a change of 0.83 eV, against a bar of 0.13 and 0.27 for predicting no change"}}, "warnings": "An alloy is one small ordered cell, the interfaces are undoped, and the atoms don't vibrate. Whether a layer could be grown, or would relax its strain, separate or take another structure, is untested. Each bulk layer keeps a centre of inversion, so a ferroelectric is calculated unpolarised. The superlattice's free planes can polarise. In five junctions with a titanate, barring their moves in the plane changed the r²SCAN line-up by up to 0.05 eV. Relaxed in the DFT code's r²SCAN, eleven alloys' lattice constants lay from 0.1% below to 0.8% above the interpolated ones, so an alloy's strains can be out by that much. Two B cations in equal amounts are in rock-salt order, whose gap may be far from a random alloy's. The layers share an AO plane at one interface and a BO₂ plane at the other, and the barriers are the mean of the two. Those planes leave no charge even where the cations' valences differ, so any electron gas is left out.", "definitions": "The barrier for electrons is the second layer's conduction edge less the first's, and that for holes is the first's valence edge less the second's. Of the four methods, the last is the result, and the only one that the check against measurements speaks of. The substrate only sets the lattice in the plane. Strain is positive under tension, against a lattice that in an alloy is interpolated linearly between calculated ones.", "barriers_from_the_first_layer_into_the_second_eV": {"r²SCAN": {"electrons": 0.309, "holes": 0.519}, "HSE06": {"electrons": 0.581, "holes": 0.706}, "dielectric-dependent hybrid": {"electrons": 0.564, "holes": 0.667}, "that hybrid with spin–orbit coupling": {"electrons": 0.564, "holes": 0.675}}, "calculated_alignment": "straddling (type I)", "layers": [{"material": "Sr₀.₅Pb₀.₅SnO₃", "is_an_ordered_model_of_an_alloy": true, "strains_along_the_cell_vectors_in_the_plane_percent": [-1.27, -1.27], "principal_strains_in_the_plane_percent": [-1.27, -1.27], "strain_along_the_growth_percent": 1.26, "mean_bonds_A": {"Sn–O": 2.057}, "mean_B_O_B_angles_degrees": {"in the plane": 157.4, "across the plane": 161.4}, "electronic_permittivity_r2scan": 4.71, "share_of_exact_exchange": 0.212, "orbitals_of_the_edges_r2scan": {"valence": {"O 2s": 0.009, "O 2p": 0.684, "Sn 5p": 0.017, "Pb 6s": 0.288}, "conduction": {"O 2s": 0.15, "O 2p": 0.255, "Sn 5s": 0.534, "Sr 5s": 0.016, "Pb 6s": 0.042}}, "gap_eV": {"r²SCAN": 2.322, "HSE06": 2.973, "dielectric-dependent hybrid": 3.378, "that hybrid with spin–orbit coupling": 3.359}, "structure_before_relaxing_A": {"symbols": ["O", "O", "O", "O", "O", "O", "O", "O", "O", "O", "O", "O", "Sn", "Sn", "Sn", "Sn", "Sr", "Pb", "Sr", "Pb"], "cell": [[5.668, 0.0, 0.0], [0.0, 5.668, 0.0], [0.0, 0.0, 8.18158]], "positions": [[1.2753, 1.5587, -0.204539], [4.1093, 1.2753, 0.204539], [1.5587, 4.3927, -0.204539], [4.3927, 4.1093, 0.204539], [0.2834, 0.0, 2.045395], [2.5506, 2.834, 2.045395], [1.2753, 1.5587, 4.295329], [4.1093, 1.2753, 3.88625], [1.5587, 4.3927, 4.295329], [4.3927, 4.1093, 3.88625], [-0.2834, 0.0, 6.136185], [3.1174, 2.834, 6.136185], [0.0, 0.0, 0.0], [2.834, 2.834, 0.0], [0.0, 0.0, 4.09079], [2.834, 2.834, 4.09079], [2.834, 0.0, 2.045395], [0.0, 2.834, 2.045395], [2.834, 0.0, 6.136185], [0.0, 2.834, 6.136185]]}, "structure_after_relaxing_A": {"symbols": ["O", "O", "O", "O", "O", "O", "O", "O", "O", "O", "O", "O", "Sn", "Sn", "Sn", "Sn", "Sr", "Pb", "Sr", "Pb"], "cell": [[5.668, 0.0, 0.0], [0.0, 5.668, 0.0], [0.0, 0.0, 8.221441]], "positions": [[1.21963, 1.613641, 7.930673], [4.007114, 1.176922, 0.202427], [1.660886, 4.491078, 8.019014], [4.44837, 4.054359, 0.290768], [0.32684, 0.076661, 2.05536], [2.497592, 2.851791, 2.05536], [1.21963, 1.613641, 4.401489], [4.007114, 1.176922, 3.908293], [1.660886, 4.491078, 4.313148], [4.44837, 4.054359, 3.819952], [5.34116, -0.076661, 6.166081], [3.170408, 2.816209, 6.166081], [0.0, 0.0, -0.0], [2.834, 2.834, -0.0], [0.0, 0.0, 4.110721], [2.834, 2.834, 4.110721], [2.865247, -0.133607, 2.05536], [0.00053, 2.72737, 2.05536], [2.802753, 0.133607, 6.166081], [-0.00053, 2.94063, 6.166081]]}}, {"material": "SrZr₀.₅Ti₀.₅O₃", "is_an_ordered_model_of_an_alloy": true, "strains_along_the_cell_vectors_in_the_plane_percent": [0.0, 0.0], "principal_strains_in_the_plane_percent": [-0.0, -0.0], "strain_along_the_growth_percent": 0.02, "mean_bonds_A": {"Zr–O": 2.086, "Ti–O": 1.967}, "mean_B_O_B_angles_degrees": {"in the plane": 163.5, "across the plane": 162.3}, "electronic_permittivity_r2scan": 4.84, "share_of_exact_exchange": 0.207, "orbitals_of_the_edges_r2scan": {"valence": {"O 2p": 0.992}, "conduction": {"O 2p": 0.026, "Zr 4d": 0.277, "Ti 3d": 0.695}}, "gap_eV": {"r²SCAN": 3.151, "HSE06": 4.26, "dielectric-dependent hybrid": 4.608, "that hybrid with spin–orbit coupling": 4.598}, "structure_before_relaxing_A": {"symbols": ["O", "O", "O", "O", "O", "O", "O", "O", "O", "O", "O", "O", "Zr", "Ti", "Ti", "Zr", "Sr", "Sr", "Sr", "Sr"], "cell": [[5.668, 0.0, 0.0], [0.0, 5.668, 0.0], [0.0, 0.0, 8.016]], "positions": [[1.2753, 1.5587, -0.200394], [4.1093, 1.2753, 0.200394], [1.5587, 4.3927, -0.200394], [4.3927, 4.1093, 0.200394], [0.283408, 0.0, 2.004], [2.550592, 2.834, 2.004], [1.2753, 1.5587, 4.208394], [4.1093, 1.2753, 3.807606], [1.5587, 4.3927, 4.208394], [4.3927, 4.1093, 3.807606], [-0.283408, 0.0, 6.012], [3.117408, 2.834, 6.012], [0.0, 0.0, 0.0], [2.834, 2.834, 0.0], [0.0, 0.0, 4.008], [2.834, 2.834, 4.008], [2.834, 0.0, 2.004], [0.0, 2.834, 2.004], [2.834, 0.0, 6.012], [0.0, 2.834, 6.012]]}, "structure_after_relaxing_A": {"symbols": ["O", "O", "O", "O", "O", "O", "O", "O", "O", "O", "O", "O", "Zr", "Ti", "Ti", "Zr", "Sr", "Sr", "Sr", "Sr"], "cell": [[5.668, 0.0, 0.0], [0.0, 5.668, 0.0], [-0.014312, 0.0, 8.017658]], "positions": [[1.32167, 1.584506, 7.789135], [4.079656, 1.329941, 0.228865], [1.574032, 4.338059, 7.788793], [4.332018, 4.083494, 0.228523], [0.305485, 0.039366, 2.064684], [2.521359, 2.873366, 1.944144], [1.2385, 1.504059, 4.237694], [4.162826, 1.249494, 3.780306], [1.490862, 4.418506, 4.237351], [4.415188, 4.163941, 3.779964], [5.348203, -0.039366, 5.952973], [3.132329, 2.794634, 6.073513], [-0.0, 0.0, -0.0], [2.834, 2.834, -0.0], [-0.007156, 0.0, 4.008829], [2.826844, 2.834, 4.008829], [2.85059, -0.089559, 2.001351], [-0.023746, 2.744441, 2.007478], [2.803098, 0.089559, 6.016307], [0.009434, 2.923559, 6.01018]]}}], "superlattice": {"thicknesses_A": {"Sr₀.₅Pb₀.₅SnO₃": 22.6, "SrZr₀.₅Ti₀.₅O₃": 26.1}, "atoms_held": [1, 3, 6, 8, 11, 14, 17, 20, 23, 26, 29, 31, 34, 36, 39, 42, 45, 48, 51, 53, 56, 59, 63, 66, 70, 73, 76, 79, 82, 85, 89, 92, 95, 98, 102, 105, 108, 111, 115, 118], "structure_before_relaxing_A": {"symbols": ["O", "O", "O", "O", "O", "O", "O", "O", "O", "O", "O", "O", "O", "O", "O", "O", "O", "O", "O", "O", "O", "O", "O", "O", "O", "O", "O", "O", "O", "O", "O", "O", "O", "Sn", "Sn", "Sn", "Sn", "Sn", "Sn", "Sn", "Sn", "Sn", "Sn", "Sn", "Sr", "Sr", "Sr", "Pb", "Pb", "Pb", "Sr", "Sr", "Pb", "Pb", "Pb", "O", "O", "O", "O", "O", "O", "O", "O", "O", "O", "O", "O", "O", "O", "O", "O", "O", "O", "O", "O", "O", "O", "O", "O", "O", "O", "O", "O", "O", "O", "O", "O", "O", "O", "O", "O", "O", "O", "O", "Zr", "Zr", "Zr", "Ti", "Ti", "Ti", "Ti", "Ti", "Ti", "Ti", "Zr", "Zr", "Zr", "Sr", "Sr", "Sr", "Sr", "Sr", "Sr", "Sr", "Sr", "Sr", "Sr", "Sr", "Sr", "Sr"], "cell": [[5.668, 0.0, 0.0], [0.0, 5.668, 0.0], [-0.046514, 0.0, 48.666351]], "positions": [[1.173116, 1.613641, 48.375583], [1.21963, 1.613641, 7.930673], [1.21963, 1.613641, 16.152114], [4.007114, 1.176922, 8.423868], [4.007114, 1.176922, 16.645309], [1.614372, 4.491078, 48.463924], [1.660886, 4.491078, 8.019014], [1.660886, 4.491078, 16.240455], [4.44837, 4.054359, 8.512209], [4.44837, 4.054359, 16.73365], [0.32684, 0.076661, 2.05536], [0.32684, 0.076661, 10.276801], [0.32684, 0.076661, 18.498242], [2.497592, 2.851791, 2.05536], [2.497592, 2.851791, 10.276801], [2.497592, 2.851791, 18.498242], [1.21963, 1.613641, 4.401489], [1.21963, 1.613641, 12.62293], [1.21963, 1.613641, 20.844371], [4.007114, 1.176922, 3.908293], [4.007114, 1.176922, 12.129734], [4.007114, 1.176922, 20.351175], [1.660886, 4.491078, 4.313148], [1.660886, 4.491078, 12.534589], [1.660886, 4.491078, 20.75603], [4.44837, 4.054359, 3.819952], [4.44837, 4.054359, 12.041393], [4.44837, 4.054359, 20.262834], [5.34116, 5.591339, 6.166081], [5.34116, 5.591339, 14.387522], [3.170408, 2.816209, 6.166081], [3.170408, 2.816209, 14.387522], [3.170408, 2.816209, 22.608963], [0.0, 0.0, -0.0], [0.0, 0.0, 8.221441], [0.0, 0.0, 16.442882], [2.834, 2.834, 8.221441], [2.834, 2.834, 16.442882], [0.0, 0.0, 4.110721], [0.0, 0.0, 12.332162], [0.0, 0.0, 20.553603], [2.834, 2.834, 4.110721], [2.834, 2.834, 12.332162], [2.834, 2.834, 20.553603], [2.865247, 5.534393, 2.05536], [2.865247, 5.534393, 10.276801], [2.865247, 5.534393, 18.498242], [0.00053, 2.72737, 2.05536], [0.00053, 2.72737, 10.276801], [0.00053, 2.72737, 18.498242], [2.802753, 0.133607, 6.166081], [2.802753, 0.133607, 14.387522], [-0.00053, 2.94063, 6.166081], [-0.00053, 2.94063, 14.387522], [-0.00053, 2.94063, 22.608963], [1.332404, 1.584506, 24.384854], [1.318092, 1.584506, 32.402512], [1.30378, 1.584506, 40.42017], [4.076078, 1.329941, 24.842242], [4.061766, 1.329941, 32.8599], [4.047454, 1.329941, 40.877558], [4.079656, 1.329941, 0.228865], [1.584766, 4.338059, 24.384512], [1.570454, 4.338059, 32.40217], [1.556142, 4.338059, 40.419828], [4.32844, 4.083494, 24.8419], [4.314128, 4.083494, 32.859558], [4.299816, 4.083494, 40.877216], [4.332018, 4.083494, 0.228523], [0.301907, 0.039366, 26.678061], [0.287595, 0.039366, 34.695719], [0.273283, 0.039366, 42.713377], [2.517781, 2.873366, 26.557521], [2.503469, 2.873366, 34.575179], [2.489157, 2.873366, 42.592837], [1.234922, 1.504059, 28.851071], [1.22061, 1.504059, 36.868729], [1.206298, 1.504059, 44.886387], [4.159248, 1.249494, 28.393683], [4.144936, 1.249494, 36.411341], [4.130624, 1.249494, 44.428999], [1.487284, 4.418506, 28.850728], [1.472972, 4.418506, 36.868386], [1.45866, 4.418506, 44.886044], [4.41161, 4.163941, 28.393341], [4.397298, 4.163941, 36.410999], [4.382986, 4.163941, 44.428657], [5.358937, 5.628634, 22.548692], [5.344625, 5.628634, 30.56635], [5.330313, 5.628634, 38.584008], [5.316001, 5.628634, 46.601666], [3.128751, 2.794634, 30.68689], [3.114439, 2.794634, 38.704548], [3.100127, 2.794634, 46.722206], [-0.003578, 0.0, 24.613377], [-0.01789, 0.0, 32.631035], [-0.032202, 0.0, 40.648693], [2.830422, 2.834, 24.613377], [2.81611, 2.834, 32.631035], [2.801798, 2.834, 40.648693], [2.834, 2.834, 0.0], [-0.010734, 0.0, 28.622206], [-0.025046, 0.0, 36.639864], [-0.039358, 0.0, 44.657522], [2.823266, 2.834, 28.622206], [2.808954, 2.834, 36.639864], [2.794642, 2.834, 44.657522], [2.847012, 5.578441, 26.614728], [2.8327, 5.578441, 34.632386], [2.818388, 5.578441, 42.650044], [5.640676, 2.744441, 26.620855], [5.626364, 2.744441, 34.638513], [5.612052, 2.744441, 42.656171], [2.813832, 0.089559, 22.612026], [2.79952, 0.089559, 30.629684], [2.785208, 0.089559, 38.647342], [2.770896, 0.089559, 46.665], [0.005856, 2.923559, 30.623557], [-0.008456, 2.923559, 38.641215], [-0.022768, 2.923559, 46.658873]]}, "structure_after_relaxing_A": {"symbols": ["O", "O", "O", "O", "O", "O", "O", "O", "O", "O", "O", "O", "O", "O", "O", "O", "O", "O", "O", "O", "O", "O", "O", "O", "O", "O", "O", "O", "O", "O", "O", "O", "O", "Sn", "Sn", "Sn", "Sn", "Sn", "Sn", "Sn", "Sn", "Sn", "Sn", "Sn", "Sr", "Sr", "Sr", "Pb", "Pb", "Pb", "Sr", "Sr", "Pb", "Pb", "Pb", "O", "O", "O", "O", "O", "O", "O", "O", "O", "O", "O", "O", "O", "O", "O", "O", "O", "O", "O", "O", "O", "O", "O", "O", "O", "O", "O", "O", "O", "O", "O", "O", "O", "O", "O", "O", "O", "O", "O", "Zr", "Zr", "Zr", "Ti", "Ti", "Ti", "Ti", "Ti", "Ti", "Ti", "Zr", "Zr", "Zr", "Sr", "Sr", "Sr", "Sr", "Sr", "Sr", "Sr", "Sr", "Sr", "Sr", "Sr", "Sr", "Sr"], "cell": [[5.668, 0.0, 0.0], [0.0, 5.668, 0.0], [-0.046514, 0.0, 48.666351]], "positions": [[1.344193, 1.502123, 48.440526], [1.21963, 1.613641, 7.930673], [1.221336, 1.610763, 16.151251], [4.007114, 1.176922, 8.423868], [4.007457, 1.176099, 16.646719], [1.468617, 4.281661, 48.476151], [1.660886, 4.491078, 8.019014], [1.659076, 4.488503, 16.236033], [4.44837, 4.054359, 8.512209], [4.447227, 4.055283, 16.732861], [0.30543, 0.075074, 2.045612], [0.32684, 0.076661, 10.276801], [0.331247, 0.064035, 18.492181], [2.547796, 2.843504, 2.006031], [2.497592, 2.851791, 10.276801], [2.497121, 2.86, 18.501885], [1.189972, 1.646659, 4.348135], [1.21963, 1.613641, 12.62293], [1.208288, 1.624971, 20.843829], [3.988903, 1.163651, 3.889413], [4.007114, 1.176922, 12.129734], [3.996002, 1.166303, 20.342489], [1.68033, 4.518462, 4.269284], [1.660886, 4.491078, 12.534589], [1.668203, 4.494419, 20.767521], [4.474667, 4.033655, 3.806694], [4.44837, 4.054359, 12.041393], [4.46289, 4.035521, 20.270419], [5.349638, 5.599351, 6.1561], [5.34116, 5.591339, 14.387522], [3.160116, 2.815261, 6.148788], [3.170408, 2.816209, 14.387522], [3.140021, 2.8096, 22.63134], [0.002491, -0.00498, 0.011814], [-0.0, 0.0, 8.221441], [-0.00024, -0.000503, 16.43844], [2.834, 2.834, 8.221441], [2.833371, 2.832757, 16.445264], [-0.00494, 0.004216, 4.098163], [-0.0, 0.0, 12.332162], [0.000404, -0.004918, 20.533568], [2.833599, 2.841135, 4.074116], [2.834, 2.834, 12.332162], [2.839511, 2.831885, 20.566652], [2.858819, 5.569699, 1.998098], [2.865247, 5.534393, 10.276801], [2.865536, 5.528238, 18.494255], [0.014455, 2.757898, 1.996118], [0.00053, 2.72737, 10.276801], [0.000456, 2.732155, 18.49755], [2.799117, 0.136686, 6.153368], [2.802753, 0.133607, 14.387522], [-0.008013, 2.936639, 6.147574], [-0.00053, 2.94063, 14.387522], [0.01828, 2.882811, 22.623624], [1.355179, 1.579311, 24.411013], [1.318092, 1.584506, 32.402512], [1.297379, 1.587845, 40.431446], [4.092302, 1.349249, 24.842867], [4.061766, 1.329941, 32.8599], [4.039633, 1.318646, 40.881599], [4.130649, 1.36004, 0.194728], [1.614305, 4.363031, 24.43813], [1.570454, 4.338059, 32.40217], [1.563047, 4.341578, 40.436209], [4.315514, 4.106858, 24.886349], [4.314128, 4.083494, 32.859558], [4.307902, 4.072088, 40.884738], [4.266623, 4.161531, 0.222788], [0.298287, 0.053328, 26.683236], [0.287595, 0.039366, 34.695719], [0.258896, 0.03821, 42.73488], [2.523016, 2.85677, 26.557633], [2.503469, 2.873366, 34.575179], [2.50108, 2.862982, 42.610243], [1.238948, 1.504354, 28.857825], [1.22061, 1.504059, 36.868729], [1.197436, 1.504142, 44.903581], [4.163393, 1.255552, 28.404245], [4.144936, 1.249494, 36.411341], [4.120617, 1.231165, 44.474284], [1.486193, 4.418678, 28.846602], [1.472972, 4.418506, 36.868386], [1.467121, 4.419018, 44.888594], [4.410108, 4.169324, 28.393535], [4.397298, 4.163941, 36.410999], [4.391472, 4.147572, 44.463692], [5.361728, 5.641599, 22.564466], [5.345274, 5.626739, 30.56792], [5.330313, 5.628634, 38.584008], [5.329884, 5.615438, 46.6447], [3.129075, 2.798627, 30.68785], [3.114439, 2.794634, 38.704548], [3.069675, 2.820954, 46.755381], [-0.005009, -0.005128, 24.624272], [-0.01789, 0.0, 32.631035], [-0.032842, -0.002524, 40.658573], [2.835308, 2.850146, 24.619514], [2.81611, 2.834, 32.631035], [2.803781, 2.830241, 40.657257], [2.83876, 2.817424, 0.022257], [-0.011285, 0.003534, 28.625923], [-0.025046, 0.0, 36.639864], [-0.03358, -0.011163, 44.687922], [2.824876, 2.837694, 28.623946], [2.808954, 2.834, 36.639864], [2.793761, 2.82131, 44.679898], [2.845389, 5.593571, 26.617685], [2.8327, 5.578441, 34.632386], [2.818912, 5.570519, 42.671887], [5.644009, 2.745284, 26.625985], [5.626364, 2.744441, 34.638513], [5.612998, 2.73902, 42.678788], [2.810094, 0.121305, 22.619428], [2.799339, 0.090832, 30.629776], [2.785208, 0.089559, 38.647342], [2.775841, 0.046586, 46.708428], [0.006383, 2.92414, 30.624164], [-0.008456, 2.923559, 38.641215], [-0.026115, 2.899121, 46.70969]]}}, "run_times": ["r²SCAN relaxation of a strained layer in the DFT code, 4 runs (20 atoms): 30 to 114 s each on 16 vCPUs (AMD EPYC, Intel Xeon).", "r²SCAN bands and permittivity of a strained layer in the DFT code, 2 runs (20 atoms): 75 to 96 s each on 16 vCPUs (AMD EPYC, Intel Xeon).", "r²SCAN, HSE06, dielectric-dependent hybrid and spin–orbit levels of a strained layer in the DFT code, 2 runs (20 atoms): 119 to 536 s each on 16 vCPUs (AMD EPYC, Intel Xeon).", "r²SCAN relaxation of the superlattice (120 atoms): 332 s on 16 vCPUs (Intel Xeon)."]}